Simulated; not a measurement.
{"material": "amorphous Al₆₈La₃₂ oxide", "family": "silicate glasses and oxynitrides", "design": {"base": "Al", "second": "La", "second_percent": 32, "third": null, "third_percent": 0, "fourth": null, "fourth_percent": 0, "nitrogen": 0}, "nominal_atomic_percent": {"Al": 27.2, "La": 12.8, "O": 60.0}, "method": "One cell of this glass, which learned potentials quenched from the melt and DFT then relaxed. One cell's values scatter about the glass's. Springs kept the hot anions from pairing. So fast a quench leaves more disorder than a real glass has, and the composition may really crystallise or unmix. VASP then calculated the cells in r²SCAN+rVV10 at one k-point, without spin. A cell counts as relaxed if no force is over 0.15 eV/Å. A learned potential proposes how the ions follow a strain or a field, and directions in which it slides are pinned. That can leave one cell's modulus a fifth too high. The moduli are Voigt's averages, an upper bound. Neighbours are counted within 1.32 times the cation's usual distance to its three nearest anions, and their means are over the cations. The mean bond length averages each kind of bond's median. The formation energy is from the elements' crystals and molecules, whose runs had their own cutoff and k-meshes, with no correction. The electrons' responses are plain r²SCAN's. The spectrum is of independent electrons on a finer mesh, with the empty bands raised by HSE06's shift. Tauc's line is fitted where α is 30,000 to 200,000 per cm, and no gap is given where it ends well below the cells' lowest transitions. The index is at 633 nm, from ε∞ in a finite field, with that spectrum's dispersion.", "check_against_measurements": {"summary": "Against measurements on dense films and bulk glasses of oxides and oxynitrides, this method's mean error, and its root-mean-square error in a change, were: density 1% low and 5% (45 cases); Young's modulus 18% low and 21% (29 cases); index 1% high and 3% (34 cases); dielectric constant κ 3% low and 37% (76 cases); Tauc gap 13% low and 23% (31 cases, and 1 with no value). Over amorphous materials of all sorts, they were 1% high and 2% for 50 bond lengths, and 1% high and 13% for 53 coordination numbers. No formation energy or thermal conductivity was compared.", "properties": {"density": {"bar": "met", "least_change_taken_as_resolved": "12%"}, "Young's modulus": {"bar": "missed, with an error in a change of 21% (23% among films), against a bar of 11% and 64% for predicting no change", "least_change_taken_as_resolved": "26%"}, "refractive index": {"bar": "missed, with an error in a change of 4.1% among films, against a bar of 3.5% and 19% for predicting no change", "least_change_taken_as_resolved": "7%"}, "dielectric constant κ": {"bar": "missed, with an error in a change of 37% (45% among films), against a bar of 15% and 90% for predicting no change", "least_change_taken_as_resolved": "45%"}, "Tauc gap": {"bar": "missed, with an error in a change of 23%, against a bar of 9% and 39% for predicting no change", "least_change_taken_as_resolved": "26%"}, "mean bond length": {"bar": "missed, with an error in a change of 2.7% among films, against a bar of 2% and 22% for predicting no change", "least_change_taken_as_resolved": "4%"}, "mean coordination number": {"bar": "missed, with an error in a change of 13% (15% among films), against a bar of 10% and 69% for predicting no change", "least_change_taken_as_resolved": "17%"}}}, "atoms_in_the_cell": {"Al": 28, "La": 12, "O": 60}, "density_g_per_cm3": 4.383, "mean_coordination": 5.175, "mean_bond_length_angstrom": 2.086, "formation_energy_ev_per_atom": -3.383, "static_dielectric_constant": 13.712, "refractive_index": 1.819, "tauc_gap_ev": 5.734, "electronic_dielectric_constant": 3.243, "hse06_gap_between_levels_at_gamma_ev": 5.138, "failures": ["It gave no elastic constants. They came out unstable, which this method's noise can cause."], "structure_from_the_learned_potential": {"cubic_cell_side_angstrom": 10.874, "positions_angstrom": {"Al": [[9.802, 10.155, 2.084], [6.73, 1.095, 6.631], [8.577, 3.582, 5.329], [0.906, 2.994, 6.222], [2.201, 3.196, 1.575], [10.682, 5.556, 6.408], [3.641, 8.64, 9.146], [4.811, 2.36, 2.802], [10.281, 2.793, 0.323], [7.829, 1.118, 0.717], [10.381, 7.927, 4.573], [7.384, 9.1, 0.452], [1.113, 5.082, 3.76], [4.084, 10.227, 6.688], [3.5, 4.561, 7.297], [5.66, 0.26, 9.383], [3.651, 1.896, 5.735], [8.657, 9.728, 5.826], [7.911, 6.612, 5.258], [0.854, 8.673, 10.272], [3.294, 8.958, 1.162], [10.443, 6.993, 1.928], [7.627, 1.082, 3.75], [10.614, 2.189, 3.314], [2.127, 7.362, 6.609], [2.676, 6.14, 1.651], [5.494, 7.165, 0.188], [6.695, 4.294, 7.312]], "La": [[5.898, 7.711, 7.307], [0.701, 10.813, 6.97], [5.099, 3.683, 10.524], [4.689, 5.146, 4.447], [1.346, 5.507, 9.743], [9.083, 2.403, 8.406], [9.0, 9.682, 9.023], [5.957, 9.088, 3.692], [7.755, 4.487, 2.082], [2.413, 0.738, 10.423], [8.472, 6.048, 9.808], [1.699, 10.065, 3.73]], "O": [[6.374, 5.649, 0.258], [6.149, 6.911, 4.786], [9.311, 1.386, 10.601], [0.511, 1.844, 4.949], [9.69, 3.017, 1.926], [2.89, 4.625, 0.823], [1.577, 9.457, 0.909], [2.688, 3.107, 6.596], [3.302, 4.526, 8.998], [3.898, 7.262, 1.149], [7.337, 8.122, 9.869], [8.304, 8.339, 4.509], [4.865, 9.91, 8.31], [3.914, 9.74, 10.595], [9.317, 0.228, 7.158], [2.217, 7.74, 9.714], [10.029, 4.098, 10.017], [9.769, 4.013, 6.58], [0.67, 10.188, 9.299], [4.966, 9.166, 5.667], [7.968, 4.956, 4.458], [2.858, 8.849, 7.409], [7.382, 2.805, 6.411], [8.84, 2.316, 4.15], [1.143, 2.539, 0.32], [10.339, 9.672, 5.233], [2.793, 0.281, 5.772], [6.237, 8.288, 1.427], [6.964, 2.601, 0.775], [0.06, 0.549, 2.584], [7.009, 0.81, 8.331], [3.672, 9.525, 2.769], [9.029, 6.304, 1.193], [0.5, 2.137, 7.741], [2.668, 5.785, 3.35], [9.658, 6.784, 5.81], [5.444, 4.006, 2.526], [1.324, 7.983, 5.15], [0.96, 4.639, 5.427], [7.405, 5.868, 6.945], [10.687, 6.233, 3.506], [7.137, 3.982, 8.941], [5.002, 1.027, 6.469], [7.453, 0.116, 5.25], [3.424, 6.162, 6.477], [0.931, 6.299, 7.514], [4.838, 7.356, 9.409], [1.075, 6.618, 1.101], [3.527, 2.034, 1.582], [6.822, 10.724, 10.77], [10.333, 7.691, 9.772], [5.985, 1.169, 3.253], [7.92, 8.815, 7.148], [4.481, 1.509, 9.705], [9.092, 9.472, 0.645], [8.266, 0.251, 2.333], [1.116, 3.502, 2.927], [3.928, 2.722, 4.266], [5.103, 4.198, 6.697], [10.493, 8.636, 2.787]]}}, "structure_relaxed_by_dft": {"cubic_cell_side_angstrom": 10.862, "positions_angstrom": {"Al": [[9.801, 10.143, 2.084], [6.725, 1.09, 6.627], [8.58, 3.578, 5.324], [0.917, 2.981, 6.208], [2.202, 3.197, 1.579], [10.669, 5.553, 6.411], [3.627, 8.63, 9.128], [4.809, 2.355, 2.798], [10.266, 2.788, 0.321], [7.819, 1.11, 0.719], [10.355, 7.923, 4.569], [7.382, 9.086, 0.484], [1.111, 5.084, 3.758], [4.073, 10.216, 6.675], [3.498, 4.56, 7.288], [5.646, 0.243, 9.384], [3.649, 1.895, 5.727], [8.641, 9.722, 5.826], [7.907, 6.611, 5.258], [0.839, 8.668, 10.258], [3.307, 8.95, 1.146], [10.429, 6.988, 1.931], [7.629, 1.088, 3.747], [10.612, 2.185, 3.311], [2.13, 7.358, 6.599], [2.691, 6.141, 1.645], [5.515, 7.176, 0.156], [6.691, 4.284, 7.299]], "La": [[5.848, 7.682, 7.273], [0.686, 10.797, 6.943], [5.099, 3.684, 10.519], [4.686, 5.149, 4.435], [1.346, 5.49, 9.748], [9.069, 2.395, 8.395], [8.955, 9.669, 9.022], [5.961, 9.102, 3.692], [7.759, 4.489, 2.076], [2.402, 0.747, 10.41], [8.449, 6.037, 9.788], [1.708, 10.031, 3.714]], "O": [[6.371, 5.643, 0.263], [6.152, 6.902, 4.771], [9.297, 1.38, 10.585], [0.517, 1.838, 4.938], [9.674, 3.008, 1.924], [2.897, 4.621, 0.826], [1.588, 9.447, 0.903], [2.689, 3.106, 6.593], [3.292, 4.527, 8.987], [3.905, 7.258, 1.117], [7.276, 8.092, 9.898], [8.311, 8.323, 4.499], [4.857, 9.897, 8.292], [3.933, 9.73, 10.571], [9.285, 0.208, 7.152], [2.204, 7.738, 9.703], [10.007, 4.094, 10.003], [9.743, 4.022, 6.594], [0.657, 10.172, 9.274], [4.936, 9.146, 5.647], [7.974, 4.951, 4.452], [2.852, 8.841, 7.398], [7.377, 2.798, 6.401], [8.848, 2.308, 4.151], [1.142, 2.554, 0.318], [10.315, 9.67, 5.223], [2.783, 0.283, 5.768], [6.222, 8.281, 1.448], [6.954, 2.592, 0.78], [0.074, 0.549, 2.572], [6.996, 0.802, 8.334], [3.679, 9.521, 2.753], [9.019, 6.297, 1.194], [0.5, 2.133, 7.727], [2.665, 5.793, 3.347], [9.65, 6.786, 5.82], [5.441, 4.003, 2.528], [1.319, 7.979, 5.147], [0.947, 4.627, 5.42], [7.395, 5.862, 6.946], [10.666, 6.23, 3.511], [7.125, 3.974, 8.932], [4.996, 1.024, 6.459], [7.441, 0.116, 5.241], [3.436, 6.163, 6.468], [0.949, 6.284, 7.508], [4.818, 7.334, 9.373], [1.078, 6.612, 1.108], [3.524, 2.034, 1.582], [6.821, 10.699, 10.759], [10.305, 7.676, 9.754], [5.987, 1.169, 3.254], [7.885, 8.792, 7.132], [4.469, 1.501, 9.693], [9.092, 9.448, 0.652], [8.262, 0.243, 2.331], [1.112, 3.505, 2.926], [3.92, 2.719, 4.257], [5.099, 4.19, 6.688], [10.486, 8.627, 2.785]]}}, "run_times": ["melt and quench on the learned potential PET-MAD-S 1.6 (with VASP's single points, to correct its pressure), 6 runs (100 atoms): 5,394 to 8,168 s each on 4 vCPUs (AMD EPYC).", "r²SCAN+rVV10 relaxation in VASP, 6 runs (100 atoms): 460 to 786 s each on 16 vCPUs (AMD EPYC).", "r²SCAN response to a field in VASP, 4 runs (100 atoms): 2,182 to 2,895 s each on 16 vCPUs (AMD EPYC).", "r²SCAN+rVV10 force constants in VASP, 4 runs (100 atoms): 723 to 911 s each on 16 vCPUs (AMD EPYC).", "r²SCAN+rVV10 elastic constants in VASP, 5 runs (100 atoms): 941 to 4,863 s each on 16 vCPUs (AMD EPYC, Intel Xeon).", "HSE06 levels in VASP, 4 runs (100 atoms): 253 to 362 s each on 16 vCPUs (AMD EPYC).", "r²SCAN optical spectrum in VASP, 4 runs (100 atoms): 766 to 874 s each on 16 vCPUs (AMD EPYC, Intel Xeon).", "r²SCAN+rVV10 elastic constants in VASP, with no result: 1,528 s on 16 vCPUs (AMD EPYC)."]}